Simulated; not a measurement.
{"formula": "BaSrCuGe3", "space_group": "Fmmm", "property": "plasma frequency and Fermi velocity", "method": {"name": "r²SCAN", "program": "The DFT code and BoltzTraP2 26.3.1", "known_error": "In our tests on 28 metals, its plasma frequencies missed the measured ones by 13% in the median and were mostly too high, most of all in the magnets Fe and FeSn, at 1.7 and 2.6 times the measured."}, "notes": ["BoltzTraP2 interpolated the bands from 320 irreducible k-points. The sums over the Fermi surface are at 300 K, without spin–orbit coupling. The plasma frequency is Drude's, unscreened. All electrons are taken to have one mean free path λ, which isn't calculated. Correlations that make electrons heavier are left out."], "caution": "Some of these results are doubtful; see the notes after them.", "values": {"plasma_frequency_eV": 1.24, "rms_fermi_velocity_1e5_m_per_s": 2.87, "resistivity_times_mean_free_path_1e-16_ohm_m2": 102, "lowest_plasma_frequency_eV": 0.93, "highest_plasma_frequency_eV": 1.63, "resistivity_times_mean_free_path_along_best_axis_1e-16_ohm_m2": 59.7, "resistivity_times_mean_free_path_along_worst_axis_1e-16_ohm_m2": 185}, "structure": {"cell": {"a": 8.49, "b": 9.649, "c": 14.846}, "sites": [["Ba", "8f", 0.25, 0.25, 0.25], ["Sr", "8h", 0, 0.2409, 0], ["Cu", "8i", 0, 0, 0.334], ["Ge", "8i", 0, 0, 0.1672], ["Ge", "16n", 0.2412, 0, 0.4167]], "relaxed_in": "r²SCAN", "starting_structure": "a calculated one from the Open Quantum Materials Database"}, "ground_state": {"method": "r²SCAN", "program": "dft", "energy_above_hull_meV_per_atom": 17, "magnetic_order": "none"}, "notes_on_the_results": {"notes": ["The plasma frequency is 1.63 eV along a, 1.04 along b and 0.93 along c, with a root mean square of 1.24. On their own k-mesh, these sums have 0.18 states per eV and atom at the Fermi level.", "The resistivity times λ is 59.7 × 10⁻¹⁶ Ω m² along a, 137 along b and 185 along c, with a harmonic mean of 102.", "In this method it has few carriers, whose number rests on a slight overlap of the bands, so these figures are only rough.", "The remaining notes are on the crystal's structure and ground state.", "Another structure of this formula, one from OQMD in space group Fmmm too but with its atoms arranged differently, lies 17 meV per atom below the crystal."]}, "run_times": {"this_property": ["r²SCAN single point with band energies, 5 runs (12 atoms, 144 k-points): from 17 s (bands at 54 k-points) to 35 s (bands at 320 k-points) on 16 vCPUs, summing to 2.0 min.", "BoltzTraP2, band interpolation and Boltzmann transport, 3 runs (12 atoms, 6 bands): from 2 s (54 irreducible k-points) to 4 s (320 irreducible k-points) on 4 vCPUs (AMD EPYC), summing to 9 s.", "Together these used 33 vCPU-minutes."]}}